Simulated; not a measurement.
{"formula": "Sc2CoZnC", "space_group": "P4/mmm", "property": "relaxed structure and formation energy", "method": {"name": "r²SCAN", "program": "dft", "known_error": "On magnetic metals in our tests, it missed measured formation enthalpies by 0.08 eV per atom and volumes by 2% on average. Its competing phases and elements may have used any of our builds. Put on one zero, their energies agreed within 0.13 meV per atom in nine of ten, but about one magnetic run in fifty ended in another state."}, "notes": ["A learned potential took the relaxation's first steps, and DFT finished it. No distortion of lower symmetry was looked for, except any that an order of spins or orbitals brings, so the crystal may be unstable against one.", "The hull is built from a list of measured and predicted phases of these elements, in the same method. Most of those were relaxed by a learned potential and then loosely by DFT, which in a few left the potential's cell as it was.", "In our tests the cohesive energies of 22 transition metals missed by 0.4 eV per atom on average, and a compound carries its elements' errors in proportion.", "The states at the Fermi level are averaged over about 0.1 eV.", "Our list of phases has no other structure of this formula, so none was compared.", "r²SCAN puts the magnetic metals Cr, Fe and Co too low in energy beside many of their compounds, so one that has been made can seem unstable, most of all where that element is among its competing phases. In our tests, the formation energies of CoSb, Co₂P, Zr₂Co, HfCo₂, FeGe, FeSi and Cr₃Si lay about 0.1 to 0.2 eV per atom above measured ones, but those of Pt's alloys with Cr or Fe (CrPt₃, FePt, FePt₃ and Fe₃Pt) lay about as far below.", "r²SCAN can give a metal moments that are too large, or that the real one lacks, and can choose the wrong order."], "values": {"formation_energy_eV_per_atom": -0.435, "energy_above_hull_meV_per_atom": 51, "cohesive_energy_eV_per_atom": 4.81, "band_gap_eV": 0.0, "states_at_fermi_level_per_eV_per_atom": 0.47, "unenhanced_sommerfeld_coefficient_mJ_per_K2_per_mol_of_atoms": 1.11, "density_g_per_cm3": 4.99, "volume_Å3_per_atom": 15.04, "magnetic_order": "antiferromagnetic", "kind_of_order_is_decided_in_this_method": true, "net_moment_μB_per_formula_unit": 0.0, "dimensions_of_bonding": 3, "is_polar": false, "nearest_neighbours_Å": {"Co–C": 1.8, "Sc–C": 2.29, "Sc–Zn": 2.91}, "neighbours": {"Sc": "2 C at 2.29 Å (180° apart), 4 Co at 2.91 Å, 4 Zn at 2.91 Å and 6 Sc (4 at 3.23 and 2 at 3.60 Å)", "Co": "2 C at 1.80 Å (180° apart), 8 Sc at 2.91 Å and 4 Zn at 3.23 Å", "Zn": "8 Sc at 2.91 Å and 4 Co at 3.23 Å", "C": "2 Co at 1.80 Å (180° apart) and 4 Sc at 2.29 Å [CCo₂Sc₄ octahedron]"}, "shortest_distances_of_other_pairs_Å": {"Co–Co": 3.6, "Zn–Zn": 3.6}, "lowest_mixture_of_other_formulas": [{"formula": "Sc3Zn3C", "space_group": "Fd-3m", "share_of_atoms": 0.467, "formation_energy_eV_per_atom": -0.561, "structure_is_from": "Alexandria"}, {"formula": "ScCo2", "space_group": "Fd-3m", "share_of_atoms": 0.259, "formation_energy_eV_per_atom": -0.275, "structure_is_from": "the Materials Project"}, {"formula": "Sc3CoC4", "space_group": "Immm", "share_of_atoms": 0.22, "formation_energy_eV_per_atom": -0.535, "structure_is_from": "the Materials Project"}, {"formula": "Sc4C3", "space_group": "I-43d", "share_of_atoms": 0.055, "formation_energy_eV_per_atom": -0.641, "structure_is_from": "the Materials Project"}], "energy_above_that_mixture_meV_per_atom": 51}, "structure": {"cell": {"a": 4.57, "c": 3.601}, "sites": [["Sc", "2e", 0, 0.5, 0.5], ["Co", "1a", 0, 0, 0], ["Zn", "1c", 0.5, 0.5, 0], ["C", "1b", 0, 0, 0.5]], "relaxed_in": "r²SCAN", "before_relaxation": {"source": "a calculated one from the Open Quantum Materials Database", "space_group": "P4/mmm", "cell": {"a": 4.564, "c": 3.617}, "sites": [["Sc", "2e", 0, 0.5, 0.5], ["Co", "1a", 0, 0, 0], ["Zn", "1c", 0.5, 0.5, 0], ["C", "1b", 0, 0, 0.5]]}}, "notes_on_the_results": {"notes": ["The formation energy is relative to hcp Sc (ferromagnetic in r²SCAN, unlike the real metal; the moments lower that metal by about 40 meV per Sc atom), ferromagnetic fcc Co (lower in r²SCAN than its usual form), hcp Zn and graphite."]}, "run_times": {"relaxation_and_ground_state": ["The learned potential PET-OMat, first guess at the structure, which DFT may not use (5 atoms): 8 s on 4 vCPUs (AMD EPYC).", "r²SCAN single point, 10 runs: from 7 s (5 atoms, 432 k-points, light settings) to 31 s (10 atoms, 576 k-points, spin-polarised) on 4 vCPUs (AMD EPYC), summing to 2.4 min.", "r²SCAN single point, 3 runs (20 atoms, 128 k-points, spin-polarised, light settings): 14 to 19 s each on 16 vCPUs (AMD EPYC), summing to 51 s.", "r²SCAN relaxation, 2 runs (5 atoms): 10 s (448 k-points, 4 steps) and 25 s (504 k-points, spin-polarised, 7 steps) on 4 vCPUs (AMD EPYC).", "r²SCAN relaxation, 2 runs (10 atoms, 256 k-points, spin-polarised, 5 steps): 14 to 15 s each on 16 vCPUs (AMD EPYC).", "r²SCAN single point (10 atoms, 216 k-points, spin-polarised, light settings): 78 s on 4 vCPUs (AMD EPYC).", "r²SCAN single point with band energies (10 atoms, 576 k-points, bands at 157 k-points, spin-polarised): 18 s on 16 vCPUs (AMD EPYC).", "Together these used 44 vCPU-minutes."]}}